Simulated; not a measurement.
{"formula": "Tb7RuI12", "space_group": "R-3", "property": "electric field gradients and quadrupole couplings", "method": {"name": "r²SCAN+rVV10", "program": "our DFT code", "known_error": "In our tests on 74 crystals, none a known magnet or with a U, 83 quadrupole couplings lay typically 10% from the measured ones, but small ones can be far off, and in four salts with nearly degenerate d orbitals Fe's Mössbauer splittings were mostly 1.6 to 3 times too large."}, "notes": ["The gradients are for atoms at rest. Vzz is the tensor's principal value of largest size. A coupling is the size of eQVzz/h, for the isotope's tabulated quadrupole moment Q (Stone, IAEA, INDC(NDS)-0833, 2021). A site's number counts its element's sites in the structure's order.", "Spin–orbit coupling is left out, which can move the gradients at and beside I. In our tests it moved some heavy elements' by next to nothing, and Bi's in Bi₂Se₃ by over half.", "The gradients are those of the magnetic state, whose order, uneven filling of the orbitals or slight distortion can give a site a gradient or an asymmetry that the structure's symmetry forbids. Where it makes a site's atoms differ, the largest is given. An NQR line leaves out the hyperfine field of that order, which would split it.", "In our tests on five metals of lanthanides with 4f in the core, each relaxed in both codes, our DFT code's and VASP's gradients at atoms other than the lanthanide and Pt differed by up to a quarter, and small ones and their asymmetries by more.", "Any hyperfine field from the 4f moments of Tb is left out.", "The remaining notes are on the crystal's structure and ground state.", "Tb is calculated as trivalent, with its 4f electrons held in the core, so their moment and levels are left out. Its PAW file is pslibrary's, regenerated with an added f projector that was set by agreement with VASP.", "Without a U, r²SCAN+rVV10 can turn an insulating oxide or halide with moments into a metal.", "The ground state's values with spin–orbit coupling are our DFT code's without it, plus the changes that VASP finds in r²SCAN, since our DFT code can't add it with our PAW files that hold 4f electrons in the core.", "r²SCAN+rVV10 can give a metal moments that are too large, or that the real one lacks, and can choose the wrong order."], "caution": "Some of these results are doubtful; see the notes after them.", "values": {"sites": {"Tb1": {"Vzz_1e21_V_per_m2": null}, "Tb2": {"Vzz_1e21_V_per_m2": null}, "Ru": {"Vzz_1e21_V_per_m2": 12.2, "asymmetry": 0.0, "isotope": "101Ru", "quadrupole_coupling_size_MHz": 136, "highest_NQR_line_MHz": 40.7}, "I1": {"Vzz_1e21_V_per_m2": -15.1, "asymmetry": 0.94, "Vzz_axis": "at 88° to its shortest bond (to Tb)", "isotope": "127I", "quadrupole_coupling_size_MHz": 252, "highest_NQR_line_MHz": 67.2}, "I2": {"Vzz_1e21_V_per_m2": -5.69, "asymmetry": 0.79, "Vzz_axis": "at right angles to c", "isotope": "127I", "quadrupole_coupling_size_MHz": 94.6, "highest_NQR_line_MHz": 25.9}}}, "structure": {"cell": {"a": 15.467, "c": 10.715}, "sites": [["Tb", "3a", 0, 0, 0], ["Tb", "18f", 0.0449, 0.1609, 0.3613], ["Ru", "3b", 0, 0, 0.5], ["I", "18f", 0.0156, 0.587, 0.1622], ["I", "18f", 0.0505, 0.1804, 0.838]], "relaxed_in": "r²SCAN+rVV10", "starting_structure": "a calculated one from the Materials Project"}, "ground_state": {"method": "r²SCAN+rVV10", "program": "our DFT code", "energy_above_hull_meV_per_atom": 3, "magnetic_order_without_4f_moments": "ferromagnetic", "kind_of_order_is_decided_in_this_method": false}, "notes_on_the_results": {"notes": ["In 10²¹ V/m², Vzz comes out as +1.55 (asymmetry 0.00) at Tb1 and −9.27 (asymmetry 0.43) at Tb2. That isn't given as a value, since the 4f electrons are frozen as a round shell, which leaves out their own gradient.", "By Löwdin's projections, I1's p orbital along the axis of Vzz holds 1.87 electrons, and the two across it 1.74 each on average; I2's p orbital along the axis of Vzz holds 1.78 electrons, and the two across it 1.74 each on average. These counts move charge from anions to cations, so they compare only between sites with like neighbours, and to about 0.03 electron. In our tests an imbalance of under 0.2 electron followed the gradient poorly.", "At Ru, a coarser mesh of k-points may change the gradient by up to a quarter, or by 0.04 × 10²¹ V/m² where it is small.", "Where the asymmetry is near 1, Vzz's sign and axis say little.", "The remaining notes are on the crystal's structure and ground state.", "The magnetic order is undecided, since a rougher run with opposed spins, which are slight within the atomic spheres, ended near or below parallel spins and wasn't followed up."]}, "run_times": {"this_property": ["Our DFT code, r²SCAN+rVV10 single point with electric field gradients, 2 runs (20 atoms, spin-polarised): 95 s (5×5×5 k-mesh) and 3.7 min (7×7×7 k-mesh) on 16 vCPUs (AMD EPYC).", "Our DFT code, r²SCAN+rVV10 single point (20 atoms, 5×5×5 k-mesh, spin-polarised): 1.8 min on 16 vCPUs (AMD EPYC).", "Together these used 1.9 vCPU-hours."]}}